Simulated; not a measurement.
{"formula": "Ca4AsNSe", "space_group": "I4mm", "property": "surface energy and band edges", "of": {"face": "(1 0 3)", "terminations": ["half a plane of Ca, with Se at 1.45 Å beneath it as cut", "half a plane of Ca, with As at 1.42 Å beneath it as cut"]}, "method": {"name": "r²SCAN on a slab, with HSE06 for the band edges that are marked so", "program": "dft", "known_error": "We haven't tested such a face's values against measurement."}, "notes": ["The surface stress is rough: in our test on one face of a metal, it went from 0.8 to 1.9 N/m with the mesh and the thickness.", "The cut leaves half of one plane on each side, and a face that ends in a whole plane can have very different values.", "The slab's two sides differ, so its energy and stress are their means, and any pair of numbers is in the order of the terminations.", "The slab is bare and stoichiometric. A learned potential (PET-OMat) chose its cut and starting positions, from which r²SCAN relaxed it, with its middle held. A reconstruction may have been missed.", "The remaining notes are on the crystal's structure and ground state.", "The gap in r²SCAN is typically 20 to 30% too narrow, by our tests."], "caution": "Some of these results are doubtful; see the notes after them.", "values": {"mean_surface_energy_J_per_m2": 0.92, "ionisation_energy_eV": null, "electron_affinity_eV": null, "mean_tensile_surface_stress_averaged_over_directions_N_per_m": -0.2, "outer_atoms_move_out_from_slab_middle_A": [{"Ca": {"least": -1.03, "greatest": -0.48}}, {"Ca": {"least": -0.63, "greatest": -0.08}}]}, "structure": {"cell": {"a": 4.637, "c": 15.121}, "sites": [["Ca", "2a", 0, 0, 0], ["Ca", "2a", 0, 0, 0.3279], ["Ca", "4b", 0, 0.5, 0.1597], ["As", "2a", 0, 0, 0.5237], ["N", "2a", 0, 0, 0.1725], ["Se", "2a", 0, 0, 0.8047]], "relaxed_in": "r²SCAN", "starting_structure": "a calculated one from the Alexandria database", "slab": {"atoms": 84, "thickness_A": 20.5, "surface_cell": {"a": 9.27, "b": 10.53, "gamma": 102.7}}}, "ground_state": {"method": "r²SCAN", "program": "dft", "energy_above_hull_meV_per_atom": 34, "magnetic_order": "none"}, "notes_on_the_results": {"notes": ["Those differ slightly, which adds to the error of any difference between the runs, and can by itself fail a check.", "Once relaxed, the slab seems to have an electric field inside, which tilts its levels from one face to the other. So its levels are unreliable, and aren't given as values.", "Relaxing moves Ca atoms by up to 1.2 Å, so the values are of a face that has rearranged, and may no longer end as it was cut.", "The slab has next to no gap, because its faces have states of their own or charge passes between them. Moments or a larger reconstruction could open a gap and lower the energy.", "The cut breaks 11.5 Ca–Se (2.95 to 3.30 Å), 6.3 Ca–As (3.10 to 3.30 Å) and 5.2 Ca–N (2.33 to 2.61 Å) bonds per nm², for the two new faces together.", "Another cut of this face gives 0.92 J/m², as the mean of its two sides."]}, "run_times": {"this_property": ["The learned potential PET-OMat, first guess at the structure, which DFT may not use (7 atoms): 7 s on 4 vCPUs (Intel Xeon).", "The learned potential PET-OMat, screening and relaxations of candidate slabs, 5 runs (at most 128 atoms): from 24 s (1 face) to 2.7 min (14 faces) on 16 vCPUs, summing to 5.5 min.", "r²SCAN single point (21 atoms, 25 k-points, cell with vacuum): 48 s on 4 vCPUs (Intel Xeon).", "r²SCAN single point (21 atoms, 144 k-points, cell with vacuum): 40 s on 16 vCPUs (AMD EPYC).", "r²SCAN single point, 11 runs: from 8 s (7 atoms, 96 k-points) to 1.7 min (7 atoms, 1,260 k-points) on 4 vCPUs (Intel Xeon), summing to 6.0 min.", "r²SCAN single point, 20 runs: from 15 s (28 atoms, 12 k-points, cell with vacuum) to 7.6 min (84 atoms, 36 k-points, cell with vacuum) on 16 vCPUs, summing to 50 min.", "r²SCAN relaxation in a fixed cell, 10 runs (cell with vacuum): from 29 s (42 atoms, 6 k-points, 5 steps) to 5.8 min (84 atoms, 16 k-points, 5 steps) on 16 vCPUs, summing to 22 min.", "r²SCAN single point with band energies, 4 runs (cell with vacuum): from 52 s (42 atoms, 12 k-points, bands at 20 k-points) to 9.3 min (84 atoms, 36 k-points, bands at 14 k-points) on 16 vCPUs (AMD EPYC), summing to 20 min.", "r²SCAN single point with band energies, 2 runs (7 atoms, bands at 1 k-point): 6 s (75 k-points) and 7 s (147 k-points) on 4 vCPUs (Intel Xeon).", "HSE06 single point with band energies (7 atoms, 147 k-points, bands at 1 k-point): 36 s on 16 vCPUs (AMD EPYC).", "HSE06 single point, 4 runs (cell with vacuum): from 34 s (28 atoms, 4 k-points) to 5.3 min (56 atoms, 6 k-points) on 16 vCPUs (AMD EPYC), summing to 12 min.", "Together these used 30 vCPU-hours.", "These runs were for 7 cuts of its faces together."]}}